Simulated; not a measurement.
{"formula": "Ba2ZnO3", "space_group": "C2/c", "property": "surface energy and band edges", "of": {"face": "(0 1 0)", "termination": "2 Ba, with 2 O at 0.40 Å beneath it as cut"}, "method": {"name": "r²SCAN on a slab, with HSE06 for the band edges that are marked so", "program": "dft", "known_error": "In our tests on ten faces, ionisation energies were on average 0.4 eV off in HSE06 and 0.8 in r²SCAN, and up to 1.1 and 1.7 too low (MgO), and seven faces' affinities 0.3 and 0.4 eV off on average, and up to 0.9 and 1.2; the surface energy is untested."}, "notes": ["The band edges are the crystal's own, and leave out the face's states in the gap.", "The cut breaks 16.3 Ba–O (2.68 to 2.90 Å) bonds per nm², for the two new faces together.", "The slab is bare and stoichiometric. A learned potential (PET-OMat) chose its cut and starting positions, from which r²SCAN relaxed it, with its middle held. A reconstruction may have been missed.", "The remaining notes are on the crystal's structure and ground state.", "The gap in r²SCAN is typically 20 to 30% too narrow, by our tests."], "values": {"surface_energy_J_per_m2": 0.64, "ionisation_energy_eV": 2.79, "electron_affinity_eV": -0.65, "ionisation_energy_hse06_eV": 3.48, "electron_affinity_hse06_eV": -0.93, "filled_surface_states_above_valence_top_eV": 0.41, "tensile_surface_stress_averaged_over_directions_N_per_m": 1.6, "outer_atoms_move_out_from_slab_middle_A": {"Ba": -0.12}}, "structure": {"cell": {"a": 5.85, "b": 11.374, "c": 12.583, "beta": 93.3}, "sites": [["Ba", "8f", 0.2336, 0.2051, 0.3474], ["Ba", "8f", 0.2409, 0.1037, 0.925], ["Zn", "8f", 0.2294, 0.4983, 0.8362], ["O", "4e", 0, 0.0031, 0.25], ["O", "4e", 0, 0.4063, 0.25], ["O", "8f", 0.1817, 0.3297, 0.8669], ["O", "8f", 0.2271, 0.0985, 0.5352]], "relaxed_in": "r²SCAN", "starting_structure": "a measured one from the Crystallography Open Database", "slab": {"atoms": 72, "thickness_A": 17.1, "surface_cell": {"a": 5.85, "b": 12.58, "gamma": 86.7}}}, "ground_state": {"method": "r²SCAN", "program": "dft", "energy_above_hull_meV_per_atom": 0, "magnetic_order": "none"}, "notes_on_the_results": {"notes": ["The slab's lowest empty level lies 1.3 eV below the crystal's conduction band. It isn't counted as a state of the face, since it is bound by under 0.7 eV, if at all, and so probably spreads into the vacuum.", "Another cut of this face gives 0.75 J/m²."]}, "run_times": {"this_property": ["The learned potential PET-OMat, first guess at the structure, which DFT may not use (24 atoms): 11 s on 4 vCPUs (AMD EPYC).", "The learned potential PET-OMat, screening and relaxations of candidate slabs, 3 runs (at most 128 atoms): from 58 s (1 face) to 12 min (18 faces) on 16 vCPUs (AMD EPYC), summing to 16 min.", "r²SCAN relaxation in a fixed cell, 8 runs (cell with vacuum): from 48 s (48 atoms, 9 k-points, 4 steps) to 43 min (144 atoms, 4 k-points, 6 steps) on 16 vCPUs, summing to 73 min.", "r²SCAN single point, 10 runs: from 10 s (24 atoms, 36 k-points) to 5.8 min (144 atoms, 4 k-points, cell with vacuum) on 16 vCPUs, summing to 13 min.", "r²SCAN single point, 5 runs: from 11 s (24 atoms, 6 k-points, cell with vacuum) to 40 s (48 atoms, 3 k-points, cell with vacuum) on 4 vCPUs, summing to 2.2 min.", "r²SCAN single point with band energies, 4 runs (cell with vacuum): from 50 s (48 atoms, 16 k-points, bands at 29 k-points) to 7.6 min (144 atoms, 4 k-points, bands at 12 k-points) on 16 vCPUs, summing to 16 min.", "r²SCAN single point with band energies, 2 runs (24 atoms, bands at 1 k-point): 23 s (20 k-points) and 31 s (24 k-points) on 4 vCPUs (AMD EPYC).", "HSE06 single point with band energies (24 atoms, 20 k-points, bands at 1 k-point): 92 s on 16 vCPUs (AMD EPYC).", "HSE06 single point (96 atoms, 2 k-points, cell with vacuum): 53 min on 32 vCPUs (Intel Xeon).", "HSE06 single point, 3 runs (cell with vacuum): from 2.6 min (24 atoms, 6 k-points) to 10 min (48 atoms, 3 k-points) on 16 vCPUs, summing to 17 min.", "Together these used 65 vCPU-hours.", "These runs were for 4 cuts of its faces together."]}}